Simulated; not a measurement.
{"formula": "Bi3AsSe3", "space_group": "P2_1/m", "property": "surface energy and band edges", "of": {"face": "(0 0 1)", "termination": "Se, with BiAs at 0.16 Å beneath it as cut"}, "method": {"name": "r²SCAN+rVV10 on a slab, with HSE06 for the band edges that are marked so", "program": "dft", "known_error": "In our tests on ten faces, ionisation energies were on average 0.4 eV off in HSE06 and 0.8 in r²SCAN, and up to 1.1 and 1.7 too low (MgO), and seven faces' affinities 0.3 and 0.4 eV off on average, and up to 0.9 and 1.2; the surface energy is untested."}, "notes": ["The band edges are the crystal's own, and leave out the face's states in the gap.", "The cut breaks 5.7 Bi–As (3.16 Å) and 5.7 Bi–Se (3.18 Å) bonds per nm², for the two new faces together.", "The slab is bare and stoichiometric. A learned potential (PET-OMat) chose its cut and starting positions, from which r²SCAN+rVV10 relaxed it, with its middle held. A reconstruction may have been missed.", "The remaining notes are on the crystal's structure and ground state.", "Without spin–orbit coupling, the gap in r²SCAN+rVV10 of a compound of Pb, Bi or Po can be far wider than the real one, as it is in PbTe and Bi₂Te₃.", "With spin–orbit coupling a gap in r²SCAN+rVV10 is usually too narrow, so it needn't be nearer the real one than the gap without."], "caution": "Some of these results are doubtful; see the notes after them.", "values": {"surface_energy_J_per_m2": 0.35, "ionisation_energy_eV": 4.83, "electron_affinity_eV": 4.26, "ionisation_energy_hse06_eV": 4.89, "electron_affinity_hse06_eV": 4.21, "gap_at_face_eV": 0.4, "filled_surface_states_above_valence_top_eV": 0.17, "tensile_surface_stress_averaged_over_directions_N_per_m": -0.1, "outer_atoms_move_out_from_slab_middle_A": {"Se": 0.02}}, "structure": {"cell": {"a": 8.431, "b": 4.177, "c": 11.841, "beta": 93.71}, "sites": [["Bi", "2e", 0.1283, 0.25, 0.3645], ["Bi", "2e", 0.1584, 0.25, 0.881], ["Bi", "2e", 0.6295, 0.25, 0.3508], ["As", "2e", 0.1361, 0.25, 0.6317], ["Se", "2e", 0.0947, 0.25, 0.1315], ["Se", "2e", 0.6019, 0.25, 0.1188], ["Se", "2e", 0.6404, 0.25, 0.6198]], "relaxed_in": "r²SCAN+rVV10", "starting_structure": "a calculated one from the Alexandria database", "slab": {"atoms": 28, "thickness_A": 23.6, "surface_cell": {"a": 4.18, "b": 8.43, "gamma": 90.0}}}, "ground_state": {"method": "r²SCAN+rVV10", "program": "dft", "energy_above_hull_meV_per_atom": 59, "magnetic_order": "none"}, "notes_on_the_results": {"notes": ["Relaxing moves Se atoms by up to 1.2 Å, so the values are of a face that has rearranged, and may no longer end as it was cut.", "The values leave out spin–orbit coupling, which takes the crystal's gap from 0.57 to 0.00 eV, and can move both band edges. If it inverts the bands, the real face may have states that cross the gap.", "Another cut of this face gives 0.25 J/m²."]}, "run_times": {"this_property": ["The learned potential PET-OMat, first guess at the structure, which DFT may not use (14 atoms): 12 s on 4 vCPUs (AMD EPYC).", "The learned potential PET-OMat, screening and relaxations of candidate slabs, 3 runs (at most 128 atoms): from 49 s (1 face) to 6.0 min (15 faces) on 16 vCPUs, summing to 7.7 min.", "r²SCAN+rVV10 relaxation in a fixed cell, 2 runs (cell with vacuum): 27 s (14 atoms, 18 k-points, 6 steps) and 3.5 min (28 atoms, 12 k-points, 8 steps) on 4 vCPUs.", "r²SCAN+rVV10 single point, 4 runs: from 13 s (14 atoms, 84 k-points) to 45 s (14 atoms, 28 k-points, cell with vacuum) on 4 vCPUs, summing to 2.1 min.", "r²SCAN+rVV10 relaxation in a fixed cell, 8 runs (cell with vacuum): from 25 s (14 atoms, 18 k-points, 12 steps) to 2.1 min (42 atoms, 12 k-points, 7 steps) on 16 vCPUs (Intel Xeon), summing to 8.6 min.", "r²SCAN+rVV10 single point, 11 runs: from 9 s (14 atoms, 70 k-points) to 87 s (42 atoms, 14 k-points, cell with vacuum) on 16 vCPUs (Intel Xeon), summing to 5.2 min.", "r²SCAN+rVV10 single point, 3 runs (14 atoms, cell with vacuum): from 11 s (8 k-points) to 28 s (28 k-points) on 4 vCPUs (Intel Xeon), summing to 59 s.", "r²SCAN+rVV10 single point with band energies, 5 runs (cell with vacuum): from 37 s (28 atoms, 28 k-points, bands at 26 k-points) to 1.7 min (42 atoms, 14 k-points, bands at 21 k-points) on 16 vCPUs (Intel Xeon), summing to 5.8 min.", "r²SCAN+rVV10 single point with band energies, 2 runs (14 atoms, 48 k-points, bands at 1 k-point): 21 s each on 4 vCPUs (Intel Xeon).", "HSE06 single point with band energies (14 atoms, 48 k-points, bands at 8 k-points): 51 s on 32 vCPUs (AMD EPYC).", "HSE06 single point, 5 runs (8 k-points, cell with vacuum): from 29 s (14 atoms) to 4.3 min (28 atoms) on 16 vCPUs (Intel Xeon), summing to 12 min.", "Together these used 11 vCPU-hours.", "These runs were for 5 cuts of its faces together."]}}